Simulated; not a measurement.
{"formula": "FeAl3", "space_group": "P4_2/mnm", "property": "point defect", "of": {"defect": "Ge on Al's site", "site": ["Al", "8j", 0.344, 0.344, 0.2628]}, "method": {"name": "HSE06 supercell at one k-point, with the atoms held where r²SCAN left them after a search in PBEsol, and corrected for its size", "program": "VASP 6.6.1, with our DFT code for the band gap and the permittivities, and pydefect 0.10.1 for the correction"}, "notes": ["Charges from +1 to −1 were calculated, in a supercell of 64 atoms whose images lie 10.8 Å apart. There, at one mean-value k-point, away from Γ, VASP relaxed twelve defect structures with PBEsol, and then, with r²SCAN, the best at each charge that the defect held. A relaxation stops, often at its first step in the second functional, once it is predicted to gain under 4 meV more in the first or 8 meV in the second, and that gain is counted. One that runs out of steps may have up to 50 meV left. The size correction (after Kumagai and Oba) uses a static permittivity of 34 to 53 by axis. Of two sites it is on the one that is lowest at a charge of +1, by 0.03 eV in PBEsol. Its other charges were started only there, and on another site its levels may differ.", "HSE06 may make the gap of a non-magnetic compound of Fe far too wide, as it does pyrite's by over 1 eV, so levels may lie nearer one edge or both than is given.", "The remaining notes are on the crystal's structure and ground state.", "r²SCAN puts the magnetic metals Cr, Fe and Co too low in energy beside many of their compounds, so one that has been made can seem unstable, most of all where that element is among its competing phases.", "In an intermetallic compound, boride, carbide or silicide of a transition metal, the gap in r²SCAN can be too wide as well as too narrow."], "caution": "Some of these results are doubtful; see the notes after them.", "values": {"host_band_gap_eV": 0.66, "stable_charges": null, "transition_levels": null}, "structure": {"cell": {"a": 6.239, "c": 6.265}, "sites": [["Fe", "4f", 0.1544, 0.1544, 0], ["Al", "4c", 0, 0.5, 0], ["Al", "8j", 0.344, 0.344, 0.2628]], "relaxed_in": "r²SCAN", "starting_structure": "a calculated one from the Alexandria database"}, "ground_state": {"method": "r²SCAN", "program": "our DFT code", "energy_above_hull_meV_per_atom": 19, "magnetic_order": "none"}, "notes_on_the_results": {"notes": ["VASP then ran HSE06 on three of the defect's structures and on the perfect cell, with the atoms held. Those are the states that were stable in r²SCAN or might become so, and the hybrid hasn't tested any other charge. The valence-band top is the perfect cell's highest level, moved by r²SCAN's step from its k-point to the true top, and the gap of 0.7 eV is HSE06's by our DFT code.", "The defect seems to be neutral at every Fermi level, with no level found in the gap. No positive state was found to be stable in the gap. No negative state was found to be stable in the gap.", "Counting from the valence-band top, the study from r²SCAN's energies, in the same gap, has (+1/0) shallow, under 0.01 eV from the conduction-band bottom by a hydrogen-like model.", "At a charge of 0, with one unpaired electron, it has 3 Fe at 2.32 to 2.42 Å and 3 Al at 2.70 to 2.80 Å, where Al had 3 Fe at 2.35 to 2.44 Å and 3 Al at 2.75 to 2.79 Å.", "At a charge of 0 the host's own atoms have taken moments in the hybrid, which the runs without spin lack. That can make it far too stable, so these levels and energies can't be trusted. At a charge of −1 the extra electrons spread widely from each of the search's usual starting structures that settled in PBEsol, whose conduction band lies too low. A DX centre isn't ruled out.", "In our runs such a defect very seldom keeps an odd electron at every Fermi level, so another stable charge and its level may well have been missed. Only the nearest neighbours are listed, so longer bonds may be left out."], "on_the_method": {"known_error": "Twenty donors' levels were 0.13 eV from measured ones on average, but the eight deeper than 0.1 eV were 0.3 off and the worst 1.2."}}, "run_times": {"this_property": ["Our DFT code, r²SCAN single point (16 atoms, 36 k-points): 6 s on 4 vCPUs (Intel Xeon Platinum 8488C).", "Our DFT code, HSE06 single point with band energies (16 atoms, 54 k-points, bands at 3 k-points): 60 s on 16 vCPUs (Intel Xeon).", "Our DFT code, r²SCAN single point with band energies (16 atoms, 5×5×5 k-mesh, bands at 4 k-points): 8 s on 4 vCPUs (Intel Xeon 6975P-C).", "Our DFT code, r²SCAN DFPT Γ-point phonons, permittivity and Born charges with their ground state (16 atoms, 5×5×5 k-mesh, further k-points of its own for the field's response): 42 s on 16 vCPUs (AMD EPYC).", "pydefect, finite-size charge corrections, 13 runs: 2 to 4 s each on 4 vCPUs, summing to 34 s.", "Its runs, timed or not, include those on the perfect crystal, and the semilocal search for the defect's structures."]}}